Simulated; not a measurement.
{"formula": "Fe3Ga", "space_group": "Pm-3m", "property": "surface energy and work function", "of": {"face": "(1 1 0)", "terminations": ["FeGa, with 2 Fe at 1.29 Å beneath it as cut", "2 Fe, with FeGa at 1.29 Å beneath it as cut"]}, "method": {"name": "r²SCAN on a slab", "program": "dft", "known_error": "In our r²SCAN tests on four faces of Fe and Ni, work functions were 0.25 to 1.0 eV too low, and Fe's mean surface energy matched measurement; other magnets' are untested."}, "notes": ["The slab was started in the crystal's magnetic order, and no other was tried at the face.", "The surface stress is rough: in our test on one face of a metal, it went from 0.8 to 1.9 N/m with the mesh and the thickness.", "The moments are sizes, for each element's outermost atoms, however deep those lie. Each is within a sphere whose radius is about 0.4 of its atom's shortest bond, so a change in that bond at the face changes the value by that alone.", "The cut breaks 32.0 Fe–Fe (2.57 Å) and 32.0 Fe–Ga (2.57 Å) bonds per nm², for the two new faces together.", "The slab's two sides differ, so its energy and stress are their means, and any pair of numbers is in the order of the terminations.", "The slab is bare and stoichiometric. A learned potential (PET-OMat) chose its cut and starting positions, from which r²SCAN relaxed it, with its middle held. A reconstruction may have been missed, and no other thickness was tried.", "The remaining notes are on the crystal's structure and ground state.", "r²SCAN can give a metal moments that are too large, or that the real one lacks, and can choose the wrong order."], "caution": "The crystal's structure or ground state is in some doubt; see the notes after the results.", "structure": {"cell": {"a": 3.642}, "sites": [["Fe", "3c", 0, 0.5, 0.5], ["Ga", "1a", 0, 0, 0]], "relaxed_in": "r²SCAN", "starting_structure": "a measured one from the Crystallography Open Database", "slab": {"atoms": 16, "thickness_A": 10.3, "surface_cell": {"a": 3.64, "b": 5.15, "gamma": 90.0}}}, "values": {"mean_surface_energy_J_per_m2": 2.3, "work_function_eV": [4.21, 3.86], "mean_tensile_surface_stress_averaged_over_directions_N_per_m": 1.4, "outer_atoms_move_out_from_slab_middle_A": [{"Fe": -0.08, "Ga": 0.04}, {"Fe": -0.1}], "moment_within_spheres_of_topmost_atoms_μB": [{"Fe": 2.94}, {"Fe": 2.98}], "their_moment_within_spheres_in_the_crystal_μB": [{"Fe": 2.6}, {"Fe": 2.6}]}, "ground_state": {"method": "r²SCAN", "program": "dft", "energy_above_hull_meV_per_atom": 0, "magnetic_order": "ferromagnetic"}, "notes_on_the_results": {"notes": ["Another cut of this face gives 2.28 J/m².", "The remaining notes are on the crystal's structure and ground state.", "Only estimates put some other structures of this formula higher, so one may still be lower. They rest partly on a stored DFT result in the DFT code's r²SCAN, and partly on a structure that a learned potential relaxed, and DFT didn't."]}, "run_times": {"this_property": ["The learned potential PET-OMat, first guess at the structure, which DFT may not use (4 atoms): 10 s on 4 vCPUs (AMD EPYC).", "The learned potential PET-OMat, screening and relaxations of candidate slabs, 3 runs (at most 96 atoms): from 17 s (1 face) to 89 s (8 faces) on 16 vCPUs (Intel Xeon), summing to 2.3 min.", "r²SCAN relaxation in a fixed cell, 4 runs (spin-polarised, cell with vacuum): from 91 s (20 atoms, 49 k-points, 3 steps) to 11 min (32 atoms, 35 k-points, 5 steps) on 16 vCPUs (AMD EPYC), summing to 21 min.", "r²SCAN single point, 5 runs (spin-polarised): from 28 s (12 atoms, 225 k-points, cell with vacuum) to 5.4 min (32 atoms, 88 k-points, cell with vacuum) on 16 vCPUs, summing to 11 min.", "r²SCAN single point, 3 runs (4 atoms, spin-polarised): from 47 s (4,050 k-points) to 2.4 min (4,290 k-points) on 4 vCPUs (AMD EPYC), summing to 5.3 min.", "Together these used 9.6 vCPU-hours.", "These runs were for 4 cuts of its faces together."]}}